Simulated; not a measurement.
{"material": "amorphous Si₀.₈Ta₀.₂O₂.₁ on InAs", "family": "amorphous insulators on silicon, germanium and other cubic channels", "design": {"channel": "InAs", "host": "Si", "guest": "Ta", "share": 0.2, "nitrogen": 0}, "what": "one cell of amorphous Si₀.₈Ta₀.₂O₂.₁", "formula": "Ta8O84Si32", "method": "Quenched from the melt with the learned potential PET-MAD, which also gave the vibrations, and relaxed with its cell in r²SCAN (our DFT code). The gap with vibrations is from one snapshot, so its difference from the gap at rest is noisy. A gap is at Γ. It passes over one filled level for every 20 anions, and up to as many empty ones that are spread over fewer than ten atoms. The optical permittivity is from r²SCAN in VASP.", "check_against_measurements": {"summary": "This method failed its check, against internal photoemission from one group on 12 channels and photoemission from seven groups on silicon. Between channels, a change in the insulator's conduction edge over the channel's valence edge was 0.68 eV off (root mean square), where 0.5 was allowed and predicting no change gives 0.70. A change of insulator was 0.69 eV off for electrons, against 0.64, and 0.87 for holes, against 0.92. Without silica, both were about twice as far off as predicting no change. Against internal photoemission, the conduction edges of insulators other than silica lay 0.5 eV too low on silicon, on average, and 0.5 eV too high on germanium. Barriers for holes were 0.7 eV too high on average, and Al₂O₃'s and HfO₂'s on silicon 0.9 to 2.3 eV too high. Nine of the alloy channels weren't compared, SiGe among them. The channel's gap, which the barrier for electrons subtracts, is unchecked, as are the density, the permittivity and the bonds.", "properties": {}}, "caveats": ["By our own rule, a cell is partly crystallised if its cations' strongest Bragg peak is over half a perfect crystal's. Glassy ones have 0.15 to 0.4 of it, and some lie between.", "The hybrid's gaps of these glasses can miss those of real films by about 2 eV either way. Silica's is 9.9 eV against a measured 8.9 (Afanas'ev and Stesmans, 2000)."], "quench_ps": 13.8, "partly_crystallised": false, "density_g_cm3": 3.354, "optical_permittivity_zz": 2.531, "gap_ev": {"r2scan": 4.917, "hse06": 6.075, "dielectric_dependent_pbe0": 8.295, "dielectric_dependent_pbe0_with_vibrations": 7.857}, "cations": {"Si": {"anions_around": 4.0, "median_bond_angstrom": 1.623}, "Ta": {"anions_around": 5.375, "median_bond_angstrom": 1.935}}, "largest_force_left_ev_angstrom": 0.023, "structure_from_learned_potential": {"lattice_angstrom": [[12.322, 0.0, 0.0], [0.0, 12.322, 0.0], [0.0, 0.0, 12.322]], "sites_fractional": [["O", 0.3774, 0.9141, 0.2502], ["O", 0.2015, 0.2639, 0.5776], ["O", 0.9417, 0.658, 0.4512], ["Ta", 0.262, 0.6889, 0.6131], ["O", 0.2254, 0.7019, 0.8218], ["Si", 0.9267, 0.9666, 0.3487], ["Si", 0.8334, 0.5912, 0.4842], ["O", 0.7663, 0.7134, 0.9717], ["O", 0.1924, 0.7668, 0.014], ["O", 0.4124, 0.0211, 0.682], ["Si", 0.1558, 0.0471, 0.3607], ["Si", 0.6071, 0.4955, 0.791], ["O", 0.5631, 0.3993, 0.309], ["Ta", 0.889, 0.6941, 0.3019], ["O", 0.8703, 0.2562, 0.5446], ["O", 0.9364, 0.0819, 0.09], ["Si", 0.5327, 0.8389, 0.4058], ["O", 0.4027, 0.6578, 0.6689], ["Si", 0.0633, 0.5427, 0.1857], ["O", 0.0288, 0.3427, 0.0003], ["O", 0.4358, 0.763, 0.1053], ["Si", 0.7525, 0.7952, 0.0798], ["Si", 0.6777, 0.3821, 0.9798], ["O", 0.1004, 0.9534, 0.0303], ["Si", 0.424, 0.1449, 0.7332], ["Si", 0.3994, 0.6494, 0.1485], ["Si", 0.8287, 0.0249, 0.1375], ["O", 0.8965, 0.5395, 0.9462], ["O", 0.3531, 0.1039, 0.4702], ["O", 0.0201, 0.266, 0.2022], ["O", 0.2044, 0.0484, 0.6335], ["O", 0.2055, 0.9527, 0.4387], ["Si", 0.8049, 0.2011, 0.6434], ["O", 0.6097, 0.7503, 0.6827], ["O", 0.0734, 0.8454, 0.8513], ["O", 0.0864, 0.1779, 0.74], ["O", 0.7923, 0.8641, 0.6198], ["Si", 0.1458, 0.2734, 0.4591], ["O", 0.2069, 0.3227, 0.1353], ["O", 0.6339, 0.8431, 0.0832], ["O", 0.1789, 0.5516, 0.6579], ["O", 0.7982, 0.7195, 0.1778], ["Si", 0.1612, 0.8751, 0.9471], ["Si", 0.7687, 0.5871, 0.9408], ["Si", 0.2381, 0.3826, 0.2497], ["Si", 0.3614, 0.651, 0.3794], ["O", 0.1592, 0.4886, 0.2554], ["Ta", 0.3147, 0.9807, 0.5493], ["O", 0.3196, 0.6633, 0.2546], ["O", 0.7956, 0.3416, 0.9211], ["O", 0.175, 0.5031, 0.869], ["O", 0.6724, 0.2287, 0.2861], ["O", 0.5832, 0.4379, 0.6732], ["O", 0.0468, 0.9965, 0.3059], ["O", 0.1307, 0.7703, 0.6486], ["Si", 0.0345, 0.0631, 0.0083], ["O", 0.8278, 0.9061, 0.0798], ["Si", 0.914, 0.3584, 0.4758], ["Si", 0.4634, 0.4755, 0.2802], ["Ta", 0.9336, 0.4021, 0.9013], ["O", 0.0299, 0.6384, 0.7852], ["O", 0.0211, 0.6551, 0.2361], ["O", 0.6356, 0.8202, 0.4859], ["O", 0.7029, 0.2724, 0.6765], ["O", 0.1054, 0.5675, 0.0634], ["O", 0.2649, 0.9367, 0.8895], ["Si", 0.9174, 0.3455, 0.2264], ["O", 0.6359, 0.2974, 0.0701], ["O", 0.9052, 0.8386, 0.3334], ["O", 0.7693, 0.0789, 0.61], ["O", 0.7582, 0.6563, 0.5701], ["O", 0.5972, 0.2998, 0.4915], ["O", 0.4645, 0.9494, 0.4379], ["Ta", 0.4029, 0.0576, 0.32], ["O", 0.0072, 0.4297, 0.7682], ["O", 0.2229, 0.3204, 0.3638], ["O", 0.7784, 0.597, 0.3621], ["Si", 0.1065, 0.7459, 0.7736], ["Si", 0.0959, 0.2705, 0.0945], ["O", 0.3361, 0.5883, 0.045], ["O", 0.9872, 0.065, 0.8866], ["Si", 0.6994, 0.7732, 0.5894], ["O", 0.53, 0.5997, 0.8138], ["O", 0.471, 0.2027, 0.3389], ["O", 0.4944, 0.5666, 0.1892], ["O", 0.3036, 0.1971, 0.7483], ["O", 0.5131, 0.0498, 0.2044], ["Si", 0.5005, 0.7079, 0.7428], ["Si", 0.199, 0.1734, 0.6727], ["O", 0.0446, 0.3567, 0.476], ["Ta", 0.4154, 0.952, 0.8672], ["Si", 0.1019, 0.5271, 0.7601], ["Si", 0.98, 0.1052, 0.7635], ["Si", 0.5733, 0.2782, 0.3602], ["O", 0.1074, 0.1528, 0.4252], ["O", 0.3233, 0.8305, 0.59], ["O", 0.8784, 0.3456, 0.3501], ["O", 0.5914, 0.3991, 0.8817], ["Si", 0.5903, 0.3129, 0.623], ["O", 0.8393, 0.0232, 0.2689], ["O", 0.4968, 0.2338, 0.6711], ["Si", 0.7089, 0.2304, 0.1603], ["O", 0.2615, 0.6539, 0.4658], ["O", 0.3634, 0.4075, 0.2303], ["O", 0.9057, 0.9889, 0.4757], ["O", 0.5824, 0.8464, 0.2857], ["O", 0.9513, 0.0039, 0.6835], ["Si", 0.8541, 0.9781, 0.5957], ["O", 0.2529, 0.0868, 0.2791], ["O", 0.9553, 0.4657, 0.1865], ["O", 0.4192, 0.5331, 0.3902], ["O", 0.4609, 0.9489, 0.0039], ["Ta", 0.503, 0.899, 0.1593], ["O", 0.8598, 0.4684, 0.525], ["O", 0.7287, 0.5494, 0.8184], ["Ta", 0.2124, 0.6197, 0.9667], ["O", 0.4617, 0.8141, 0.8129], ["O", 0.82, 0.3027, 0.1525], ["O", 0.4508, 0.7376, 0.4162], ["O", 0.7298, 0.1087, 0.1138], ["O", 0.1197, 0.1602, 0.0315], ["O", 0.7051, 0.505, 0.0239], ["O", 0.465, 0.1013, 0.8518], ["O", 0.8817, 0.1939, 0.7514]]}, "structure_after_r2scan": {"lattice_angstrom": [[12.476, -0.302, -0.018], [-0.302, 12.13, -0.107], [-0.018, -0.107, 12.082]], "sites_fractional": [["O", 0.3919, 0.8966, 0.249], ["O", 0.2108, 0.2728, 0.5761], ["O", 0.947, 0.6559, 0.4486], ["Ta", 0.2624, 0.6768, 0.6138], ["O", 0.2242, 0.6975, 0.8136], ["Si", 0.9183, 0.9683, 0.3507], ["Si", 0.8389, 0.5891, 0.4881], ["O", 0.7837, 0.7056, 0.9659], ["O", 0.1863, 0.7623, 0.0124], ["O", 0.3892, 0.023, 0.6997], ["Si", 0.1506, 0.0385, 0.3656], ["Si", 0.6001, 0.4964, 0.7922], ["O", 0.557, 0.3929, 0.2978], ["Ta", 0.8856, 0.6918, 0.3001], ["O", 0.8719, 0.2544, 0.5562], ["O", 0.9377, 0.0847, 0.0894], ["Si", 0.5602, 0.8462, 0.3967], ["O", 0.4021, 0.6518, 0.6665], ["Si", 0.0599, 0.5552, 0.19], ["O", 0.0138, 0.3294, 0.99], ["O", 0.4363, 0.7581, 0.0847], ["Si", 0.7559, 0.7872, 0.073], ["Si", 0.6678, 0.3762, 0.9779], ["O", 0.098, 0.9524, 0.0325], ["Si", 0.4192, 0.1519, 0.7423], ["Si", 0.4032, 0.6447, 0.1387], ["Si", 0.8288, 0.0251, 0.1347], ["O", 0.8944, 0.5177, 0.9325], ["O", 0.3598, 0.0544, 0.4817], ["O", 0.0138, 0.2755, 0.2022], ["O", 0.1874, 0.0627, 0.6537], ["O", 0.1724, 0.9457, 0.4586], ["Si", 0.8024, 0.2081, 0.6576], ["O", 0.609, 0.7496, 0.6724], ["O", 0.0804, 0.8461, 0.8448], ["O", 0.0881, 0.2105, 0.7474], ["O", 0.7979, 0.8682, 0.63], ["Si", 0.1448, 0.2775, 0.4601], ["O", 0.1937, 0.3501, 0.1287], ["O", 0.638, 0.8295, 0.0648], ["O", 0.169, 0.5427, 0.6494], ["O", 0.7939, 0.7134, 0.1758], ["Si", 0.1615, 0.8748, 0.9496], ["Si", 0.7761, 0.5762, 0.9362], ["Si", 0.2294, 0.4021, 0.25], ["Si", 0.3825, 0.6605, 0.3811], ["O", 0.1556, 0.509, 0.2635], ["Ta", 0.2784, 0.9696, 0.5716], ["O", 0.3384, 0.6653, 0.2545], ["O", 0.7756, 0.3291, 0.9146], ["O", 0.163, 0.4953, 0.8622], ["O", 0.6652, 0.2227, 0.2844], ["O", 0.577, 0.4382, 0.6709], ["O", 0.0388, 0.9933, 0.3055], ["O", 0.1326, 0.7641, 0.6395], ["Si", 0.0389, 0.0645, 0.0134], ["O", 0.8294, 0.9035, 0.0774], ["Si", 0.9161, 0.3572, 0.484], ["Si", 0.4694, 0.4801, 0.2743], ["Ta", 0.9186, 0.3752, 0.8836], ["O", 0.0272, 0.6342, 0.7818], ["O", 0.0202, 0.6733, 0.2304], ["O", 0.661, 0.8162, 0.4742], ["O", 0.7022, 0.2802, 0.6821], ["O", 0.0969, 0.5631, 0.0619], ["O", 0.2706, 0.9368, 0.9015], ["Si", 0.9119, 0.3493, 0.2306], ["O", 0.6282, 0.2887, 0.0697], ["O", 0.8889, 0.8376, 0.3439], ["O", 0.766, 0.081, 0.6321], ["O", 0.7683, 0.6568, 0.5764], ["O", 0.6013, 0.3021, 0.4885], ["O", 0.5244, 0.9709, 0.4147], ["Ta", 0.4166, 0.039, 0.3215], ["O", 0.9928, 0.4223, 0.7524], ["O", 0.2128, 0.3302, 0.3596], ["O", 0.7795, 0.5888, 0.3659], ["Si", 0.1079, 0.7426, 0.767], ["Si", 0.0876, 0.2798, 0.0918], ["O", 0.3252, 0.5795, 0.0431], ["O", 0.9985, 0.0728, 0.8872], ["Si", 0.7083, 0.7722, 0.5883], ["O", 0.5302, 0.6038, 0.8147], ["O", 0.4642, 0.1957, 0.3467], ["O", 0.4984, 0.5633, 0.1721], ["O", 0.3076, 0.2157, 0.7559], ["O", 0.5197, 0.0432, 0.1969], ["Si", 0.5019, 0.7088, 0.7387], ["Si", 0.2002, 0.1932, 0.6819], ["O", 0.0449, 0.3551, 0.485], ["Ta", 0.417, 0.9556, 0.8644], ["Si", 0.0895, 0.5194, 0.7529], ["Si", 0.9869, 0.125, 0.7685], ["Si", 0.5695, 0.2752, 0.3573], ["O", 0.1112, 0.1519, 0.426], ["O", 0.322, 0.8275, 0.6005], ["O", 0.8772, 0.3394, 0.3574], ["O", 0.578, 0.3995, 0.884], ["Si", 0.5908, 0.3125, 0.622], ["O", 0.8356, 0.0246, 0.2686], ["O", 0.4978, 0.2265, 0.6656], ["Si", 0.7043, 0.2258, 0.1573], ["O", 0.279, 0.646, 0.4634], ["O", 0.3554, 0.4223, 0.2373], ["O", 0.8952, 0.0031, 0.4775], ["O", 0.5953, 0.8304, 0.2692], ["O", 0.9546, 0.0269, 0.6818], ["Si", 0.8525, 0.988, 0.6021], ["O", 0.2582, 0.0604, 0.2934], ["O", 0.9499, 0.476, 0.2006], ["O", 0.451, 0.5503, 0.3876], ["O", 0.4784, 0.9514, 0.9976], ["Ta", 0.5151, 0.8906, 0.1473], ["O", 0.8652, 0.468, 0.5337], ["O", 0.7244, 0.5447, 0.8138], ["Ta", 0.205, 0.6135, 0.9638], ["O", 0.4631, 0.8185, 0.8045], ["O", 0.814, 0.3056, 0.1537], ["O", 0.4589, 0.7615, 0.4252], ["O", 0.7315, 0.1047, 0.1076], ["O", 0.1249, 0.1643, 0.0439], ["O", 0.7081, 0.4994, 0.0242], ["O", 0.4668, 0.1127, 0.8594], ["O", 0.8858, 0.2136, 0.769]]}, "run_times": ["r²SCAN and HSE06 on the channel's crystal in our DFT code (8 atoms): 52 s on 16 vCPUs (AMD EPYC).", "melt, quench and vibrations of the glass with PET-MAD, 6 runs (124 atoms): 1,035 to 2,204 s each on 4 vCPUs (AMD EPYC, Intel Xeon).", "r²SCAN relaxation of the glass in our DFT code, 6 runs (124 atoms): 179 to 843 s each on 16 vCPUs (AMD EPYC).", "levels of the glass in our DFT code, once with HSE06 and twice with dielectric-dependent PBE0, 6 runs (124 atoms): 319 to 1,192 s each on 16 vCPUs (AMD EPYC, Intel Xeon).", "melt and quench of the insulator on the channel with PET-MAD, 10 runs (255 atoms): 1,071 to 1,576 s each on 16 vCPUs (AMD EPYC).", "r²SCAN relaxation of the stack in our DFT code, 10 runs (255 atoms): 406 to 662 s each on 16 vCPUs (AMD EPYC, Intel Xeon)."]}